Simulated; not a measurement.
{"formula": "CoP3", "space_group": "Im-3", "property": "surface energy and work function", "of": {"face": "(2 1 1)", "terminations": ["P, with 2 Co at 0.18 Å beneath it as cut", "P, with P at 0.14 Å and P at 0.64 Å beneath it as cut"]}, "method": {"name": "r²SCAN on a slab", "program": "dft", "known_error": "In our r²SCAN tests, work functions were 0.2 eV too low on average and up to 0.7 (37 faces of 16 crystals), and five elements' mean surface energies within 21% of measurement; compounds' are untested."}, "notes": ["The slab has no spin, so any moment that Co would take up at the face is left out.", "The surface stress is rough: in our test on one face of a metal, it went from 0.8 to 1.9 N/m with the mesh and the thickness.", "The slab's two sides differ, so its energy and stress are their means, and any pair of numbers is in the order of the terminations.", "The slab is bare and stoichiometric. A learned potential (PET-OMat) chose its cut and starting positions, from which r²SCAN relaxed it, with its middle held. A reconstruction may have been missed, and no other thickness was tried."], "caution": "The crystal's structure or ground state is in some doubt; see the notes after the results.", "values": {"mean_surface_energy_J_per_m2": 1.84, "work_function_eV": [4.67, 5.18], "mean_tensile_surface_stress_averaged_over_directions_N_per_m": 0.4, "outer_atoms_move_out_from_slab_middle_A": [{"P": -0.12}, {"P": -0.27}]}, "structure": {"cell": {"a": 7.69}, "sites": [["Co", "8c", 0.25, 0.25, 0.25], ["P", "24g", 0, 0.1455, 0.3478]], "relaxed_in": "r²SCAN", "starting_structure": "a measured one from the Crystallography Open Database", "slab": {"atoms": 64, "thickness_A": 12.6, "surface_cell": {"a": 6.66, "b": 10.88, "gamma": 90.0}}}, "ground_state": {"method": "r²SCAN", "program": "dft", "energy_above_hull_meV_per_atom": 0, "magnetic_order": "none"}, "notes_on_the_results": {"notes": ["Relaxing forms new P–P bonds of 2.36 Å in place of severed ones.", "The cut breaks 11.0 Co–P (2.22 Å) and 5.5 P–P (2.24 to 2.34 Å) bonds per nm², for the two new faces together.", "Another cut of this face gives 1.84 J/m², as the mean of its two sides.", "The remaining notes are on the crystal's structure and ground state.", "The ground state's bands, in r²SCAN, touch or overlap only slightly, and that functional can close a real gap."]}, "run_times": {"this_property": ["The learned potential PET-OMat, first guess at the structure, which DFT may not use (16 atoms): 10 s on 4 vCPUs (AMD EPYC).", "The learned potential PET-OMat, screening and relaxations of candidate slabs, 4 runs: from 39 s (at most 112 atoms, 1 face) to 2.4 min (at most 112 atoms, 7 faces) on 16 vCPUs, summing to 6.6 min.", "r²SCAN relaxation in a fixed cell, 5 runs (cell with vacuum): from 34 s (48 atoms, 25 k-points, 5 steps) to 3.0 min (64 atoms, 24 k-points, 9 steps) on 16 vCPUs (AMD EPYC), summing to 8.4 min.", "r²SCAN single point, 9 runs: from 29 s (16 atoms, 972 k-points) to 2.2 min (64 atoms, 45 k-points, cell with vacuum) on 16 vCPUs (AMD EPYC), summing to 12 min.", "Together these used 7.2 vCPU-hours.", "These runs were for 5 cuts of its faces together."]}}